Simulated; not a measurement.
{"formula": "Ba3MgSn3", "space_group": "C2/m", "property": "relaxed structure and formation energy", "method": {"name": "r²SCAN", "program": "dft", "known_error": "On alloys and other crystals with few anions or none in our tests, it missed measured formation enthalpies by 0.05 eV per atom and volumes by 1.5% on average. Its competing phases and elements may have used any of our builds. Put on one zero, their energies agreed within 0.13 meV per atom in nine of ten, but about one magnetic run in fifty ended in another state."}, "notes": ["A learned potential took the relaxation's first steps, and DFT finished it. No distortion of lower symmetry was looked for, except any that an order of spins or orbitals brings, so the crystal may be unstable against one.", "The values with spin–orbit coupling rest on a further run, with no atom moved. All the others leave it out.", "The hull is built from a list of measured and predicted phases of these elements, in the same method. Most of those were relaxed by a learned potential and then loosely by DFT, which in a few left the potential's cell as it was.", "The states at the Fermi level are averaged over about 0.1 eV.", "A label such as Ba1 counts that element's sites, in the structure's order.", "The formation energy is relative to bcc Ba, hcp Mg and grey Sn.", "Our list of phases has no other structure of this formula, so none was compared.", "r²SCAN puts grey tin, the reference for Sn, about 0.1 eV per atom too far below white tin, the metal (against the real difference in Mehl et al., arXiv:2010.07168). So a metal's formation energy can be about 0.1 eV too high for each Sn atom, as our fit to measured intermetallics also finds, with a wide scatter. That changes its energy above the hull only where elemental Sn is a competing phase."], "structure": {"cell": {"a": 12.547, "b": 5.281, "c": 16.691, "beta": 111.45}, "sites": [["Ba", "4i", 0.0284, 0, 0.3798], ["Ba", "4i", 0.095, 0, 0.9217], ["Ba", "4i", 0.2451, 0, 0.2251], ["Mg", "4i", 0.2598, 0, 0.5937], ["Sn", "4i", 0.371, 0, 0.4594], ["Sn", "4i", 0.3896, 0, 0.9238], ["Sn", "4i", 0.4513, 0, 0.7662]], "relaxed_in": "r²SCAN", "before_relaxation": {"source": "a calculated one from the Alexandria database", "space_group": "C2/m", "cell": {"a": 12.655, "b": 5.275, "c": 16.727, "beta": 111.35}, "sites": [["Ba", "4i", 0.0263, 0, 0.3798], ["Ba", "4i", 0.0966, 0, 0.9217], ["Ba", "4i", 0.2449, 0, 0.2261], ["Mg", "4i", 0.2601, 0, 0.5937], ["Sn", "4i", 0.3704, 0, 0.4588], ["Sn", "4i", 0.3899, 0, 0.9238], ["Sn", "4i", 0.4535, 0, 0.7663]]}}, "values": {"formation_energy_eV_per_atom": -0.75, "energy_above_hull_meV_per_atom": 33, "cohesive_energy_eV_per_atom": 3.27, "band_gap_eV": 0.0, "states_at_fermi_level_per_eV_per_atom": 0.16, "unenhanced_sommerfeld_coefficient_mJ_per_K2_per_mol_of_atoms": 0.38, "density_g_per_cm3": 5.11, "volume_Å3_per_atom": 36.76, "magnetic_order": "none", "formation_energy_with_spin_orbit_eV_per_atom": -0.753, "band_gap_with_spin_orbit_eV": 0.0, "states_at_fermi_level_with_spin_orbit_per_eV_per_atom": 0.16, "dimensions_of_bonding": 3, "is_polar": false, "nearest_neighbours_Å": {"Mg–Sn": 3.0, "Sn–Sn": 3.0, "Ba–Sn": 3.6}, "neighbours": {"Ba1": "7 Sn at 3.65 to 4.01 Å, 4 Mg (2 at 3.66, 1 at 3.69 and 1 at 3.80 Å) and 4 Ba (1 at 4.32, 1 at 4.38 and 2 at 4.42 Å)", "Ba2": "7 Sn (2 at 3.65, 3 at 3.68 and 2 at 3.70 Å) and 8 Ba at 4.07 to 4.71 Å", "Ba3": "6 Sn at 3.60 to 3.76 Å, 2 Mg at 4.03 Å and 6 Ba at 4.07 to 4.54 Å", "Mg": "4 Sn (1 at 3.00, 1 at 3.04 and 2 at 3.06 Å), 6 Ba at 3.66 to 4.03 Å and 2 Mg at 4.03 Å", "Sn1": "1 Sn at 3.02 Å, 3 Mg (1 at 3.04 and 2 at 3.06 Å) and 6 Ba at 3.64 to 4.01 Å", "Sn2": "2 Sn at 3.00 Å (107° apart) and 7 Ba at 3.60 to 3.70 Å", "Sn3": "1 Sn at 3.00 Å, 1 Mg at 3.00 Å and 7 Ba at 3.65 to 3.76 Å"}, "lowest_mixture_of_other_formulas": [{"formula": "BaSn", "space_group": "Cmcm", "share_of_atoms": 0.571, "formation_energy_eV_per_atom": -0.846, "structure_is_from": "the Materials Project"}, {"formula": "BaMgSn", "space_group": "P4/nmm", "share_of_atoms": 0.429, "formation_energy_eV_per_atom": -0.699}], "energy_above_that_mixture_meV_per_atom": 33}, "notes_on_the_results": {"notes": ["The relaxed crystal is itself among the listed phases, one from Alexandria.", "No moments survive from a start with parallel spins.", "It has no gap, as the valence and conduction bands overlap, by at least 0.21 eV.", "With spin–orbit coupling it has no gap, as the valence and conduction bands overlap by at least 0.20 eV. Without it there is none, as they overlap by at least 0.21 eV. The two overlaps come from different k-points, so a change in them needn't all be the coupling's."]}, "run_times": {"relaxation_and_ground_state": ["The learned potential PET-MAD, first guess at the structure, which DFT may not use (14 atoms): 10 s on 4 vCPUs (AMD EPYC).", "r²SCAN single point (14 atoms, 25 k-points, spin-polarised): 27 s on 4 vCPUs (AMD EPYC).", "r²SCAN single point, 2 runs (14 atoms, 100 k-points, light settings): 10 s and 16 s (spin-polarised) on 16 vCPUs (AMD EPYC).", "r²SCAN relaxation, 2 runs (14 atoms): 27 s (200 k-points, 4 steps) and 33 s (98 k-points, 8 steps) on 16 vCPUs (AMD EPYC).", "r²SCAN single point with band energies, 3 runs (14 atoms, 120 k-points): from 16 s (bands at 10 k-points) to 33 s (bands at 144 k-points) on 16 vCPUs (AMD EPYC), summing to 66 s.", "r²SCAN single point with density of states (14 atoms, 54 k-points, 432-point k-mesh for the density of states): 24 s on 16 vCPUs (AMD EPYC).", "r²SCAN+SOC single point with density of states (14 atoms, 54 k-points, 432-point k-mesh for the density of states): 84 s on 16 vCPUs (AMD EPYC).", "r²SCAN+SOC single point with band energies (14 atoms, 54 k-points, bands at 11 k-points): 29 s on 16 vCPUs (AMD EPYC).", "Together these used 80 vCPU-minutes."]}}